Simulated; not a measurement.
{"formula": "KNd2CuS4", "space_group": "Cmcm", "property": "refractive index and optical absorption", "method": {"name": "r²SCAN by independent particles, moved to HSE06's gap, without excitons, local fields, phonons or spin–orbit coupling", "program": "our DFT code"}, "notes": ["The 4f electrons of Nd are held in the core, so every transition from or to them is missing, and the real crystal can absorb light below these onsets.", "The onsets share the error of HSE06's gap. In our tests on 80 compounds of Cu or Ag, HSE06 missed the measured gap by 0.35 eV on average, and was usually too narrow.", "Coordinates of k are in the reciprocal axes of the conventional cell.", "The remaining notes are on the crystal's structure and ground state.", "Nd is calculated as trivalent, with its 4f electrons held in the core, so their moment and levels are left out. Its PAW file is pslibrary's, regenerated with an added f projector that was set by agreement with VASP.", "r²SCAN puts Cu's and Ag's filled d levels too high, so such a compound's gap is typically 0.6 to 1.1 eV too narrow, and can close."], "caution": "Some of these results are doubtful; see the notes after them.", "structure": {"cell": {"a": 4.067, "b": 13.876, "c": 14.003}, "sites": [["K", "4c", 0, 0.1068, 0.25], ["Nd", "8f", 0, 0.3652, 0.0622], ["Cu", "4c", 0, 0.8371, 0.25], ["S", "4a", 0, 0, 0], ["S", "4c", 0, 0.4294, 0.25], ["S", "8f", 0, 0.2634, 0.6159]], "relaxed_in": "r²SCAN", "starting_structure": "a measured one from the Crystallography Open Database"}, "values": {"refractive_index_at_long_wavelengths": 2.38, "electronic_permittivity": 5.67, "refractive_index_at_589_nm": 2.56, "refractive_index_at_589_nm_by_polarisation": {"along a": 2.56, "along b": 2.46, "along c": 2.65}, "birefringence_at_long_wavelengths": 0.146, "birefringence_at_589_nm": 0.191, "abbe_number": null, "onset_of_direct_absorption_at_1_per_μm_eV": 2.33, "onset_above_band_gap_eV": 0.54, "onset_of_direct_absorption_at_10_per_μm_eV": 3.47, "direct_absorption_at_589_nm_per_μm": 0.91, "efficiency_of_an_ideal_solar_cell_0.5_μm_thick_by_direct_absorption_percent": 12.3}, "ground_state": {"method": "r²SCAN", "program": "our DFT code", "energy_above_hull_meV_per_atom": 0, "magnetic_order_without_4f_moments": "none"}, "notes_on_the_results": {"notes": ["Every transition is moved up by 0.74 eV, which makes the least direct gap 1.89 eV, as in HSE06. The band gap in HSE06 is 1.80 eV, and without phonons nothing is absorbed between the two.", "The transition across r²SCAN's least direct gap, at the zone-boundary point k = (0, 1, 0), is forbidden or nearly so: its Kane energy 2|p|²/m is under 0.01 eV. The first transition at that point whose mean Kane energy is 1 eV or more lies 1.73 eV higher.", "Direct absorption that is under 1 per μm, but can still matter in a thick piece, begins at the least direct gap of 1.89 eV.", "Some polarisation reaches 1 per μm at 2.03 eV, but from 2.72 to 2.91 eV none does, and only at 3.09 eV do they all. By axis, it is first reached at 3.09 eV along a, 2.03 eV along b and 3.09 eV along c. In between, the strongest absorption falls back to 0.78 per μm, at 2.87 eV.", "Up to 9 eV, the mean ε₂, smoothed, has peaks of 7.7 at 4.1 eV and 6.8 at 8.2 eV.", "Light of 589 nm lies above the direct gap, so the index there is the real part of a complex one, which we haven't tested and which can change fast with the wavelength. The mean index rises by 0.1003 from 656 to 486 nm, for an Abbe number of 15.5, which doesn't count, since the crystal absorbs at or near those wavelengths.", "Sunlight (AM1.5G) offers 19.7 mA/cm² above the band gap of 1.80 eV, of which a film 500 nm thick on a mirror, with no reflection at its front, absorbs 9.0 by direct transitions. With only the radiative loss of a perfect absorber with that gap, a film's efficiency would be 12.3%.", "A weaker band lies below the main absorption, and the onset at 1 per μm may be either's."], "on_the_method": {"known_error": "We have no test with 4f electrons held in the core, and in our tests on 54 other crystals with direct gaps over 1.2 eV, it missed the refractive index measured below the gap by 3% on average."}}, "run_times": {"this_property": ["Our DFT code, HSE06 single point with band energies (16 atoms, 40 k-points, bands at 2 k-points): 2.1 min on 32 vCPUs (AMD EPYC).", "Our DFT code, r²SCAN single point with independent-particle optics, 2 runs (16 atoms, 48 k-points): 21 s (1 k-point for the optics, 44 empty bands) and 7.4 min (93 empty bands) on 4 vCPUs (AMD EPYC).", "Together these used 97 vCPU-minutes."]}}